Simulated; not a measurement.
{"formula": "Rb3MgCd2Br9", "space_group": "P-3m1", "property": "electric field gradients and quadrupole couplings", "method": {"name": "r²SCAN+rVV10", "program": "dft", "known_error": "In our tests on 74 crystals, 83 quadrupole couplings of various elements lay typically 10% from the measured ones, and within 25% four times in five, though small ones can be far off."}, "notes": ["The gradients are for atoms at rest. Vzz is the tensor's principal value of largest size. A coupling is the size of eQVzz/h, for the isotope's tabulated quadrupole moment Q (Stone, IAEA, INDC(NDS)-0833, 2021). A site's number counts its element's sites in the structure's order.", "The remaining notes are on the crystal's structure and ground state.", "The gap of a halide in r²SCAN+rVV10 is typically 25 to 35% too narrow, by our tests."], "structure": {"cell": {"a": 7.644, "c": 9.365}, "sites": [["Rb", "1a", 0, 0, 0], ["Rb", "2d", "1/3", "2/3", 0.3314], ["Mg", "1b", 0, 0, 0.5], ["Cd", "2d", "1/3", "2/3", 0.8281], ["Br", "3e", 0.5, 0, 0], ["Br", "6i", 0.1635, 0.8365, 0.6627]], "relaxed_in": "r²SCAN+rVV10", "starting_structure": "a calculated one from the Alexandria database"}, "values": {"sites": {"Rb1": {"Vzz_1e21_V_per_m2": 0.0}, "Rb2": {"Vzz_1e21_V_per_m2": 0.0}, "Mg": {"Vzz_1e21_V_per_m2": 0.034, "asymmetry": 0.0, "isotope": "25Mg", "quadrupole_coupling_size_MHz": 0.165, "highest_NQR_line_MHz": 0.05}, "Cd": {"Vzz_1e21_V_per_m2": -0.11, "asymmetry": 0.0}, "Br1": {"Vzz_1e21_V_per_m2": 26.4, "asymmetry": 0.0, "Vzz_axis": "towards a neighbouring Cd", "isotope": "79Br", "quadrupole_coupling_size_MHz": 197, "highest_NQR_line_MHz": 98.7}, "Br2": {"Vzz_1e21_V_per_m2": 22.5, "asymmetry": 0.0, "Vzz_axis": "along its bonds to Cd and Mg", "isotope": "79Br", "quadrupole_coupling_size_MHz": 168, "highest_NQR_line_MHz": 84.0}}}, "ground_state": {"method": "r²SCAN+rVV10", "program": "dft", "energy_above_hull_meV_per_atom": 43, "magnetic_order": "none"}, "notes_on_the_results": {"notes": ["By Löwdin's projections, Br1's p orbital along the axis of Vzz holds 1.78 electrons, and the two across it 1.96 each on average; Br2's p orbital along the axis of Vzz holds 1.82 electrons, and the two across it 1.96 each on average. These counts move charge from anions to cations, so they compare only between sites with like neighbours, and to about 0.03 electron. In our tests an imbalance of under 0.2 electron followed the gradient poorly.", "At Rb1 and Rb2, Vzz is under 0.005 in size, and is counted as zero."]}, "run_times": {"this_property": ["r²SCAN+rVV10 single point with electric field gradients (15 atoms, 100 k-points): 59 s on 4 vCPUs (Intel Xeon).", "r²SCAN+rVV10 single point (15 atoms, 100 k-points): 59 s on 4 vCPUs (Intel Xeon).", "Together these used 7.9 vCPU-minutes."]}}